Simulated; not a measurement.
{"formula": "Ti5Ge3", "space_group": "P6_3/mcm", "property": "shifts of the vibrations at Γ with pressure", "method": {"name": "harmonic modes at Γ, from force constants by perturbation theory in r²SCAN, in cells with 2% less and more volume, with the shape and atoms relaxed", "program": "The DFT code, with our own scripts for the modes and their slopes", "known_error": "In our only test on a metal, Sb, the slope was nearly twice the measured one, while in 14 insulators without moments, half of 62 measured slopes, all under 10 cm⁻¹ per GPa, were met within 0.4."}, "notes": ["A Grüneisen parameter is −d ln ν/d ln V, and a slope is that times the frequency over the bulk modulus, both at zero pressure and 0 K.", "In our tests, two codes' Grüneisen parameters differed by up to 0.15 for lines above 170 cm⁻¹, and mostly by up to 0.4 for those from 90 to 150, and none under 90 was compared. For a line near 90 cm⁻¹ that pressure softens fast, they were −5.9 and −4.4.", "The k-points can move a metal's low modes far: in our tests a denser mesh raised one by half in one metal, and made a large imaginary one real in another."], "caution": "Some of these results are doubtful; see the notes after them.", "structure": {"cell": {"a": 7.549, "c": 5.194}, "sites": [["Ti", "4d", "1/3", "2/3", 0], ["Ti", "6g", 0.251, 0, 0.25], ["Ge", "6g", 0.6108, 0, 0.25]], "relaxed_in": "r²SCAN", "starting_structure": "a measured one from the Crystallography Open Database"}, "values": {"highest_mode_slope_cm-1_per_GPa": 4.4, "highest_mode_gruneisen_parameter": 1.61, "least_gruneisen_parameter_of_modes_from_50_cm-1": 0.6, "modes": [{"frequency_cm-1": 105, "symmetry": "E1g", "allowed_in": "Raman", "gruneisen_parameter": 0.6, "slope_cm-1_per_GPa": 0.5, "kinetic_energy_and_motion": "Ge 63%, Ti 37%"}, {"frequency_cm-1": 125, "symmetry": "E2u", "allowed_in": "neither Raman nor infrared", "gruneisen_parameter": 1.6, "slope_cm-1_per_GPa": 1.4, "kinetic_energy_and_motion": "Ge 59%, Ti 41%"}, {"frequency_cm-1": 143, "symmetry": "E2g", "allowed_in": "Raman", "gruneisen_parameter": 1.1, "slope_cm-1_per_GPa": 1.1, "kinetic_energy_and_motion": "Ge 64%, Ti 36%"}, {"frequency_cm-1": 145, "symmetry": "B1u", "allowed_in": "neither Raman nor infrared", "gruneisen_parameter": 1.6, "slope_cm-1_per_GPa": 1.6, "kinetic_energy_and_motion": "Ge 51%, Ti 49%"}, {"frequency_cm-1": 149, "symmetry": "B2g", "allowed_in": "neither Raman nor infrared", "gruneisen_parameter": 1.6, "slope_cm-1_per_GPa": 1.7, "kinetic_energy_and_motion": "Ge 54%, Ti 46%"}, {"frequency_cm-1": 161, "symmetry": "A1g", "allowed_in": "Raman", "gruneisen_parameter": 1.7, "slope_cm-1_per_GPa": 2.0, "kinetic_energy_and_motion": "Ge 55%, Ti 45%"}, {"frequency_cm-1": 173, "symmetry": "A2g", "allowed_in": "neither Raman nor infrared", "gruneisen_parameter": 1.22, "slope_cm-1_per_GPa": 1.5, "kinetic_energy_and_motion": "Ge 71%, Ti 29%"}, {"frequency_cm-1": 176, "symmetry": "E2g", "allowed_in": "Raman", "gruneisen_parameter": 1.05, "slope_cm-1_per_GPa": 1.3, "kinetic_energy_and_motion": "Ti 83%, Ge 17%"}, {"frequency_cm-1": 178, "symmetry": "E1u", "allowed_in": "infrared", "gruneisen_parameter": 1.05, "slope_cm-1_per_GPa": 1.4, "kinetic_energy_and_motion": "Ge 60%, Ti 40%"}, {"frequency_cm-1": 194, "symmetry": "B2u", "allowed_in": "neither Raman nor infrared", "gruneisen_parameter": 1.43, "slope_cm-1_per_GPa": 2.0, "kinetic_energy_and_motion": "Ge 67%, Ti 33%"}, {"frequency_cm-1": 204, "symmetry": "A2u", "allowed_in": "infrared", "gruneisen_parameter": 1.44, "slope_cm-1_per_GPa": 2.1, "kinetic_energy_and_motion": "Ti 72%, Ge 28%; stretches Ti–Ge"}, {"frequency_cm-1": 210, "symmetry": "E2g", "allowed_in": "Raman", "gruneisen_parameter": 1.42, "slope_cm-1_per_GPa": 2.2, "kinetic_energy_and_motion": "Ge 60%, Ti 40%"}, {"frequency_cm-1": 211, "symmetry": "E1u", "allowed_in": "infrared", "gruneisen_parameter": 1.43, "slope_cm-1_per_GPa": 2.2, "kinetic_energy_and_motion": "Ti 80%, Ge 20%"}, {"frequency_cm-1": 211, "symmetry": "E1g", "allowed_in": "Raman", "gruneisen_parameter": 1.53, "slope_cm-1_per_GPa": 2.3, "kinetic_energy_and_motion": "Ti 83%, Ge 17%; stretches Ti–Ge"}, {"frequency_cm-1": 215, "symmetry": "E2u", "allowed_in": "neither Raman nor infrared", "gruneisen_parameter": 1.97, "slope_cm-1_per_GPa": 3.0, "kinetic_energy_and_motion": "Ti 61%, Ge 39%; stretches Ti–Ge"}, {"frequency_cm-1": 219, "symmetry": "B1g", "allowed_in": "neither Raman nor infrared", "gruneisen_parameter": 1.39, "slope_cm-1_per_GPa": 2.2, "kinetic_energy_and_motion": "Ti 100%"}, {"frequency_cm-1": 225, "symmetry": "B2g", "allowed_in": "neither Raman nor infrared", "gruneisen_parameter": 2.09, "slope_cm-1_per_GPa": 3.4, "kinetic_energy_and_motion": "Ti 54%, Ge 46%; stretches Ti–Ge"}, {"frequency_cm-1": 232, "symmetry": "A2u", "allowed_in": "infrared", "gruneisen_parameter": 1.56, "slope_cm-1_per_GPa": 2.6, "kinetic_energy_and_motion": "Ti 75%, Ge 25%"}, {"frequency_cm-1": 246, "symmetry": "B1u", "allowed_in": "neither Raman nor infrared", "gruneisen_parameter": 1.49, "slope_cm-1_per_GPa": 2.6, "kinetic_energy_and_motion": "Ti 52%, Ge 48%; stretches Ti–Ge"}, {"frequency_cm-1": 249, "symmetry": "A1g", "allowed_in": "Raman", "gruneisen_parameter": 1.54, "slope_cm-1_per_GPa": 2.8, "kinetic_energy_and_motion": "Ti 55%, Ge 45%"}, {"frequency_cm-1": 278, "symmetry": "E2u", "allowed_in": "neither Raman nor infrared", "gruneisen_parameter": 1.53, "slope_cm-1_per_GPa": 3.1, "kinetic_energy_and_motion": "Ti 98%"}, {"frequency_cm-1": 281, "symmetry": "E2g", "allowed_in": "Raman", "gruneisen_parameter": 1.64, "slope_cm-1_per_GPa": 3.3, "kinetic_energy_and_motion": "Ti 67%, Ge 33%; stretches Ti–Ge"}, {"frequency_cm-1": 296, "symmetry": "E1g", "allowed_in": "Raman", "gruneisen_parameter": 1.52, "slope_cm-1_per_GPa": 3.2, "kinetic_energy_and_motion": "Ti 81%, Ge 19%; stretches Ti–Ge"}, {"frequency_cm-1": 297, "symmetry": "E1u", "allowed_in": "infrared", "gruneisen_parameter": 1.78, "slope_cm-1_per_GPa": 3.8, "kinetic_energy_and_motion": "Ti 70%, Ge 30%; stretches Ti–Ge"}, {"frequency_cm-1": 301, "symmetry": "E1u", "allowed_in": "infrared", "gruneisen_parameter": 1.58, "slope_cm-1_per_GPa": 3.4, "kinetic_energy_and_motion": "Ti 59%, Ge 41%; stretches Ti–Ge"}, {"frequency_cm-1": 308, "symmetry": "A2g", "allowed_in": "neither Raman nor infrared", "gruneisen_parameter": 1.41, "slope_cm-1_per_GPa": 3.1, "kinetic_energy_and_motion": "Ti 81%, Ge 19%; stretches Ti–Ge"}, {"frequency_cm-1": 309, "symmetry": "B2u", "allowed_in": "neither Raman nor infrared", "gruneisen_parameter": 1.56, "slope_cm-1_per_GPa": 3.5, "kinetic_energy_and_motion": "Ti 67%, Ge 33%; stretches Ti–Ge"}, {"frequency_cm-1": 317, "symmetry": "E2g", "allowed_in": "Raman", "gruneisen_parameter": 1.54, "slope_cm-1_per_GPa": 3.5, "kinetic_energy_and_motion": "Ti 73%, Ge 27%; stretches Ti–Ge"}, {"frequency_cm-1": 367, "symmetry": "B1u", "allowed_in": "neither Raman nor infrared", "gruneisen_parameter": 1.56, "slope_cm-1_per_GPa": 4.1, "kinetic_energy_and_motion": "Ti 99%"}, {"frequency_cm-1": 379, "symmetry": "A2g", "allowed_in": "neither Raman nor infrared", "gruneisen_parameter": 1.61, "slope_cm-1_per_GPa": 4.4, "kinetic_energy_and_motion": "Ti 89%; stretches Ti–Ge"}], "bulk_modulus_GPa": 139, "percent_change_of_axes_for_1_percent_of_volume": {"a": 0.3, "c": 0.39}}, "ground_state": {"method": "r²SCAN", "program": "dft", "energy_above_hull_meV_per_atom": 0, "magnetic_order": "none"}, "notes_on_the_results": {"notes": ["If it's really a metal, free electrons largely hide the infrared lines.", "A separate calculation of its harmonic spectrum, by frozen waves, found no imaginary mode at its own wavevectors."]}, "run_times": {"this_property": ["r²SCAN relaxation in a fixed cell, 5 runs (16 atoms, 490 k-points): from 19 s (3 steps) to 71 s (4 steps) on 16 vCPUs, summing to 4.1 min.", "r²SCAN DFPT Γ-point phonons with their ground state, 3 runs (16 atoms, 490 k-points): 17 to 36 min each on 16 vCPUs (AMD EPYC), summing to 70 min.", "Together these used 20 vCPU-hours."]}}